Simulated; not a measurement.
{"material": "bilayer Fe₂Ga₂S₅", "family": "van der Waals bilayers", "design": {"layer": "Fe2Ga2S5"}, "method": "The DFT code. r²SCAN+rVV10 with PAW at 500 eV (700 eV for the lattice) and 0.1 eV of Gaussian smearing, on two layers in about 14 Å or more of vacuum. The lattice and atoms are relaxed, and again with the layers pressed up to 1.2 Å closer, and the lower minimum is kept. Then one layer is moved in steps of 0.1 to 0.25 Å, and the planes of atoms are nudged. Band gaps are found on a k-mesh, where any spin–orbit shift is r²SCAN's, and any shift to HSE06 is interpolated from a mesh that may be coarser.", "check_against_measurements": {"summary": "Against the shear modes of few-layer graphene, hBN and 18 stacks of chalcogenides, measured by Raman scattering or pump and probe, the mean shear stiffness was 38% off in a change between two of them, and it met the check's bar only without Bi₂Te₃ (Zhao et al., 2014), which had been set aside beforehand. It was too low in every case, and by 26 to 62% in the tellurides, among them MnBi₂Te₄ (Bartram et al., 2022), the only magnet or ternary, and one crystal's softer direction was threefold off (Froehlicher et al., 2017). Against breathing modes the normal stiffness was too low in 17 of 20 crystals, and most of its error is from Bi₂Te₃ and MnBi₂Te₄, whose measurements others contradict. The gap was 0.15 Å wider on average than 26 bulk crystals' (Crystallography Open Database), or 0.08 Å without the four whose outermost atoms are pnictogens. The work of separation missed its bar, and at 0.19 J/m² off in a change did no better than predicting none.", "properties": {"shear stiffness": {"bar": "met", "least_change_taken_as_resolved": "40%"}, "normal stiffness": {"bar": "missed, with an error in a change of 76% on all 20 crystals, against a bar of 28%, and 104% for predicting no change", "least_change_taken_as_resolved": "80%"}, "gap between the layers": {"bar": "missed, with an error in a change of 0.33 Å, against a bar of 0.15, and 0.64 for predicting no change", "least_change_taken_as_resolved": "0.35 Å"}}, "failed": {"work of separation": "an error in a change of 0.19 J/m², against a bar of 0.10 and 0.19 for predicting no change"}}, "no_result": "The electrons did not reach self-consistency.", "run_times": ["a step, with no result: 100 s on 16 vCPUs (AMD EPYC).", "r²SCAN+rVV10 relaxation of the lattice in the DFT code, 2 runs (18 atoms): 559 to 1,057 s each on 16 vCPUs (AMD EPYC, Intel Xeon).", "r²SCAN+rVV10 relaxation, 3 runs (9 to 18 atoms): 49 to 114 s each on 16 vCPUs (AMD EPYC, Intel Xeon).", "r²SCAN+rVV10 single points, 90 runs (18 atoms): 43 to 3,633 s each on 16 vCPUs (AMD EPYC, Intel Xeon).", "r²SCAN+rVV10 single points, with no result, 24 runs: 1,386 to 3,357 s each on 16 vCPUs (AMD EPYC, Intel Xeon)."]}